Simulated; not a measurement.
{"formula": "Y4MgV3O12", "space_group": "P-1", "property": "lattice thermal conductivity", "of": {"temperature_K": 300}, "method": {"name": "the phonons' Boltzmann equation with three-phonon, four-phonon and isotope scattering but none by spins, and wave-like tunnelling between branches, on forces from r²SCAN+U", "program": "The DFT code, phono3py 4.13 and FourPhonon 1.3, with our own scripts for the force constants", "known_error": "Our test against measurement left out runs that failed such a check."}, "notes": ["The crystal is taken as perfectly ordered, and any mixing of its elements on one kind of site, as in a solid solution, would usually lower the conductivity, and greatly if their masses differ widely.", "The forces are those of the antiferromagnetic state that was calculated, at 0 K. Heat that the spins carry is left out, and so is their scattering of phonons. That scattering would lower the lattice's part, above all where the spins are disordered. In our test at 300 K, MnF₂, MnO and MnTe, and NiO and Fe₂O₃ with a U, came out at 0.7 to 1.4 times their measured conductivities, but Cr₂O₃ at 3.4 times.", "An element's sites are numbered in the order in which the structure lists them.", "Wavevectors q are in the reciprocal axes of the conventional cell.", "The remaining notes are on the crystal's structure and ground state.", "In our tests on oxides, the gap in r²SCAN with a U missed measured ones by 0.5 eV on average, and was about as often too wide as too narrow.", "r²SCAN+U can choose the wrong magnetic order, or give one to a crystal that really has none."], "caution": "Some of these results are doubtful; see the notes after them.", "structure": {"cell": {"a": 5.261, "b": 5.584, "c": 7.62, "alpha": 90.12, "beta": 89.83, "gamma": 91.22}, "sites": [["Y", "2i", 0.0254, 0.5736, 0.7508], ["Y", "2i", 0.4916, 0.0635, 0.7498], ["Mg", "1a", 0, 0, 0], ["V", "1b", 0, 0, 0.5], ["V", "1e", 0.5, 0.5, 0], ["V", "1h", 0.5, 0.5, 0.5], ["O", "2i", 0.1065, 0.0422, 0.2535], ["O", "2i", 0.1916, 0.3038, 0.558], ["O", "2i", 0.2088, 0.3161, 0.9464], ["O", "2i", 0.3145, 0.7988, 0.556], ["O", "2i", 0.3158, 0.7968, 0.943], ["O", "2i", 0.3841, 0.5414, 0.2451]], "relaxed_in": "r²SCAN+U (U = 1 eV on V)", "starting_structure": "a guess, made by putting other elements into another crystal's structure, and relaxing or resizing it with learned potentials"}, "values": {"conductivity_W_per_m_K": null}, "ground_state": {"method": "r²SCAN+U", "program": "dft", "energy_above_hull_meV_per_atom": 1, "magnetic_order": "antiferromagnetic"}, "notes_on_the_results": {"notes": ["Those differ slightly, which adds to the error of any difference between the runs, and can by itself fail a check.", "The conductivity isn't settled, since the fitted force constants miss the cubic forces by 40.6%, where the limit is 25%. That is a failure of the fit, which in a magnet or a metal can come of the electrons changing their state as the atoms move.", "The solution itself came to 6.38 W/(m K), as a mean over directions. That and the figures below may be far off, and count as no values. The force constants were fitted to the forces in 66 randomly displaced supercells, with Born charges found by perturbation theory with PBEsol+U, on the crystal as relaxed in that, with a U of 2.4 eV on V.", "By direction, the solution came to 6.15 W/(m K) along a, 6.40 along b and 6.57 along c, and its principal values are 5.71, 6.47 and 6.96. The lowest lies 41° from a.", "The heat capacity is 2.87 MJ/(m³ K). In displacements as large as classical thermal motion's, the cubic forces are 15% of the harmonic ones. The strongest bonds set that figure, which says little of a loosely held atom. Over all the modes, most of which carry little heat, the phonons' widths are on average 1.8% of their frequencies. Four-phonon collisions make 4% of the scattering of those that carry the heat.", "Half of the heat is carried by phonons below 71 cm⁻¹, and nine tenths below 213, in a spectrum that reaches 683. Half is carried by free paths of over 59 nm, in modes that hold 0.38% of the heat capacity. Half is carried by phonons that are faster than 3.7 km/s, and half by those that live longer than 13 ps. These medians follow whichever modes still carry the heat, so more scattering can raise them.", "By frequency, in steps of 50 cm⁻¹ from zero, the shares of the heat are 24, 52, 9, 4, 3, 3 and 2%, with 4% above 350. By branch, counted from the lowest at each wavevector, the first 6 carry 23, 25, 31, 2, 1 and 1%, and the other 54 together 17%.", "These are the 8 modes with the largest shares of the heat on this mesh of 315 wavevectors, each with its number of equivalent wavevectors, its frequency, speed and lifetime, and their joint share: branch 3 at q = (1/9, 0, 0), ×2, 51 cm⁻¹, 7.1 km/s, 43 ps, 6.4%; branch 3 at q = (0, 1/7, 0), ×2, 65 cm⁻¹, 7.2 km/s, 22 ps, 4.5%; branch 3 at q = (0, 0, 1/5), ×2, 62 cm⁻¹, 6.7 km/s, 22 ps, 4.0%; branch 1 at q = (0, 0, 1/5), ×2, 35 cm⁻¹, 4.0 km/s, 48 ps, 3.1%; branch 2 at q = (0, 1/7, 0), ×2, 38 cm⁻¹, 4.5 km/s, 34 ps, 2.7%; branch 3 at q = (1/9, 0, 1/5), ×2, 78 cm⁻¹, 6.5 km/s, 20 ps, 2.6%; branch 2 at q = (0, 0, 1/5), ×2, 38 cm⁻¹, 4.3 km/s, 28 ps, 2.1%; branch 1 at q = (1/9, 0, 0), ×2, 26 cm⁻¹, 3.8 km/s, 47 ps, 2.0%. The modes nearest Γ also stand for the longer waves that the mesh misses, so their shares, and those of the lowest frequencies, depend on the mesh.", "It would be 3% higher without four-phonon scattering, the same with one isotope of each element, and the same by relaxation times, which treat every collision as resisting the flow. Tunnelling between modes gives 8% of it, or 0.52 W/(m K), which is left out of the shares of the heat above. Our own correction for the longest sound waves, which phono3py's mesh samples poorly, gives 19% of the conductivity. In grains of 100 nm, whose walls scatter every phonon, it is 4.06 W/(m K), or 64% as much. That includes 0.52 W/(m K) of tunnelling, which was calculated again with the walls' scattering added to the modes' widths. Of the heat in those grains, tunnelling aside, half is carried below 85 cm⁻¹ and nine tenths below 286, and the lowest three branches carry 67%. With tunnelling, the conductivity within such a grain is 3.82 W/(m K) along a, 4.16 along b and 4.17 along c. Tunnelling isn't calculated again for the mean values without four-phonon scattering and with one isotope of each element, but is held at 0.52 W/(m K).", "By the fitted force constants, the lowest optical mode at Γ is 108 cm⁻¹, with 71% of its kinetic energy on Y (37% on Y1 and 34% on Y2) and 19% on O; and the lowest mode of the waves that double the cell, at q = (0, 0, 1/2), is 81 cm⁻¹, moving the atoms mostly along a, with 58% of its kinetic energy on Y (34% on Y1 and 25% on Y2), 24% on O and 13% on V (13% on V2). A mode can be low because its atoms are heavy, so these shares needn't show which atom is held most loosely.", "A separate calculation of its harmonic spectrum, by frozen waves, found no imaginary mode at its own wavevectors."]}, "run_times": {"this_property": ["Drawing of randomly displaced supercells: 5 s on 4 vCPUs (AMD EPYC).", "r²SCAN+U single point, 64 runs (spin-polarised): from 73 s (120 atoms, 6 k-points) to 38 min (200 atoms, 9 k-points) on 16 vCPUs, summing to 11 h.", "r²SCAN+U single point, 8 runs (spin-polarised): from 23 min (120 atoms, 2×2×2 k-mesh) to 2.2 h (200 atoms, 6 k-points) on 16 vCPUs, summing to 7.6 h.", "r²SCAN+U single point, 2 runs (spin-polarised): 22 min (160 atoms, 2×2×2 k-mesh) and 2.2 h (200 atoms, 3 k-points) on 32 vCPUs (Intel Xeon).", "r²SCAN+U single point, with its SCF unconverged (200 atoms, 3 k-points, spin-polarised): 2.6 h on 16 vCPUs (Intel Xeon).", "PBEsol+U single point, 4 runs (40 atoms, spin-polarised): from 11 s (3×3×3 k-mesh) to 77 s (128 k-points) on 16 vCPUs (AMD EPYC), summing to 2.6 min.", "PBEsol+U search for the lowest filling of the orbitals (40 atoms, 8 k-points, spin-polarised, light settings): 4.2 min on 4 vCPUs (Intel Xeon).", "PBEsol+U relaxation (40 atoms, 48 k-points, spin-polarised, 8 steps): 64 s on 16 vCPUs (AMD EPYC).", "PBEsol+U single point with band energies, 2 runs (40 atoms, 90 k-points, spin-polarised): 56 s (bands at 51 k-points) and 1.9 min (bands at 176 k-points) on 16 vCPUs (AMD EPYC).", "PBEsol+U DFPT permittivity and Born charges with their ground state (40 atoms, 48 k-points, further k-points of its own for the field's response, spin-polarised): 6.7 min on 16 vCPUs (AMD EPYC).", "phono3py and FourPhonon, phonon Boltzmann transport with three-phonon scattering and randomly sampled four-phonon processes, after a fit of force constants to given forces (20 atoms, 315 three-phonon q-points): 12 min on 16 vCPUs (AMD EPYC).", "Together these used 422 vCPU-hours."]}}